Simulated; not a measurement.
{"formula": "LiAu3", "space_group": "Pm-3m", "property": "electric field gradients and quadrupole couplings", "method": {"name": "r²SCAN", "program": "dft", "known_error": "These runs use's own PAW data, which differ from the ground state's."}, "notes": ["The gradients are for atoms at rest. Vzz is the tensor's principal value of largest size. A coupling is the size of eQVzz/h, for the isotope's tabulated quadrupole moment Q (Stone, IAEA, INDC(NDS)-0833, 2021).", "Spin–orbit coupling is left out, which can move the gradients at and beside Au. In our tests it moved some heavy elements' by next to nothing, and Bi's in Bi₂Se₃ by over half."], "structure": {"cell": {"a": 4.024}, "sites": [["Li", "1a", 0, 0, 0], ["Au", "3c", 0, 0.5, 0.5]], "relaxed_in": "r²SCAN", "starting_structure": "a measured one from the Crystallography Open Database"}, "values": {"sites": {"Li": {"Vzz_1e21_V_per_m2": 0.0}, "Au": {"Vzz_1e21_V_per_m2": -11.1, "asymmetry": 0.0, "Vzz_axis": "along ⟨100⟩", "isotope": "197Au", "quadrupole_coupling_size_MHz": 146, "highest_NQR_line_MHz": 73.1}}}, "ground_state": {"method": "r²SCAN", "program": "dft", "energy_above_hull_meV_per_atom": 0, "magnetic_order": "none"}, "notes_on_the_results": {"notes": ["Among the atoms of Au, Vzz lies along 3 different directions.", "By Löwdin's projections in the DFT code, Au's d orbitals hold 9.77 electrons, and dxy + dx²−y² − (dxz + dyz)/2 − dz² is +0.04, with z along the axis of Vzz. These counts move charge from anions to cations, so they compare only between sites with like neighbours, and to about 0.03 electron. A positive imbalance makes Vzz more positive, but uneven p orbitals, which aren't counted, often outweigh it.", "The gradient at Au is less sure than the known error says. Those of linear gold(I) were 11 to 38% too small, and those of square-planar gold(III) up to 1.9 mm/s off, most of all where the measured one is near zero."]}, "run_times": {"this_property": ["r²SCAN single point with electric field gradients (4 atoms, 16,384 k-points): 45 s on 4 vCPUs (Intel Xeon).", "r²SCAN single point with electric field gradients on a coarser k-mesh as a check (4 atoms, 6,912 k-points): 19 s on 4 vCPUs (Intel Xeon).", "r²SCAN single point (4 atoms, 3,456 k-points): 5 s on 4 vCPUs (AMD EPYC).", "Together these used 4.6 vCPU-minutes."]}}